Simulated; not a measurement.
{"formula": "Gd4Sb3", "space_group": "I-43d", "property": "Mössbauer parameters", "of": {"nucleus": "155Gd"}, "method": {"name": "r²SCAN+rVV10", "program": "dft", "known_error": "In our tests its isomer shifts missed 17 measured ones by 0.02 mm/s on average, of a range of 0.7."}, "notes": ["The parameters are for atoms at rest. Velocities are for the γ ray of 86.5 keV. The coupling is eQVzz, for the ground level's tabulated quadrupole moment Q of +1270 mb (Stone, IAEA, INDC(NDS)-0833, 2021).", "The isomer shift is against a source in SmPd₃, from the density at the nucleus by a straight line that is fitted to the measured shifts of 17 sites. Thirteen of those sites are in closely related silicides, and none is in an oxide. In our tests on three metals, Vzz was 0.4 to 1.6 times the measured one.", "Spin–orbit coupling is left out, which can move the gradients at and beside Gd and Sb. In our tests it moved some heavy elements' by next to nothing, and Bi's in Bi₂Se₃ by over half.", "The gradients are those of the magnetic state, whose order, uneven filling of the orbitals or slight distortion can give a site a gradient or an asymmetry that the structure's symmetry forbids."], "caution": "Some of these results are doubtful; see the notes after them.", "values": {"sites": {"Gd": {"isomer_shift_mm_per_s": 0.53, "quadrupole_coupling_mm_per_s": -0.07, "Vzz_1e21_V_per_m2": -0.166, "asymmetry": 0, "Vzz_axis": "along ⟨111⟩"}}}, "structure": {"cell": {"a": 9.265}, "sites": [["Gd", "16c", 0.0735, 0.0735, 0.0735], ["Sb", "12a", 0.375, 0, 0.25]], "relaxed_in": "r²SCAN+rVV10", "starting_structure": "a calculated one from the Materials Project"}, "ground_state": {"method": "r²SCAN+rVV10", "program": "dft", "energy_above_hull_meV_per_atom": 0, "magnetic_order": "ferromagnetic"}, "notes_on_the_results": {"notes": ["At Gd, a coarser mesh of k-points changes the quadrupole coupling by 0.01 mm/s.", "No hyperfine field is given, since in our tests at Eu and Gd its contact part was 3 to 8 times the whole measured field.", "The remaining notes are on the crystal's structure and ground state.", "The ground state's bands, in r²SCAN+rVV10, touch or overlap only slightly, and that functional can close a real gap.", "r²SCAN+rVV10 can choose the wrong magnetic order in a metal."]}, "run_times": {"this_property": ["r²SCAN+rVV10 single point with electric field gradients, 2 runs (14 atoms, spin-polarised): 66 s (6×6×6 k-mesh) and 93 s (8×8×8 k-mesh) on 16 vCPUs (AMD EPYC)."]}}